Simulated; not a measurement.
{"subject": "cubic SrTiO₃ with Ge on 12.5% of the Ti sites (2.1×10²¹ cm⁻³)", "series": ["Dopants on 12.5% of the Ti sites of cubic SrTiO₃ (2.1×10²¹ cm⁻³)", "Ge on Ti in cubic SrTiO₃"], "host": {"name": "cubic SrTiO₃", "space_group": "Pm-3m", "conventional_vectors_ang": {"a": [3.907, 0.0, 0.0], "b": [0.0, 3.907, 0.0], "c": [0.0, 0.0, 3.907]}, "about": "Its lattice was relaxed beforehand in our DFT code, with r²SCAN. It's kept cubic, as at room temperature, though its octahedra would turn at 0 K.", "conduction_edge_at": "Γ", "valence_edge_at": "R"}, "cell": {"about": "One neutral dopant in a periodic cell with the undoped lattice, so the dopants form an ordered array, all of them substitutional, with no pairs, clusters or compensating defects. It doesn't show whether so much can be dissolved, or how much of it would be active in a real sample. In particular, one neutral dopant can't form a negative DX centre by taking another's electron.", "formula": "Sr8Ti7O24Ge", "nearest_dopants_apart_ang": 7.8, "vectors_ang": [[7.813, 0.0, 0.0], [0.0, 7.813, 0.0], [0.0, 0.0, 7.813]]}, "structure": {"method": "r²SCAN in VASP 6.6.1 (our patched build), on a k-mesh of 4×4×4, shifted off Γ, with our own optimiser. PBEsol first relaxed 6 starts with no symmetry in a cell of 80 atoms: the dopant on its site, with its neighbours moved out or in, with a bond broken in either of two ways, and shaken. r²SCAN then relaxed the lowest few there, each with the symmetry that it nearly had, and the best once more with no symmetry and a bond stretched. The lowest, and up to three others that might be lower at this concentration, were then relaxed in this cell. A form with less symmetry is taken only if it's lower by about 0.03 eV. In r²SCAN, a dopant whose valence differs from the replaced atom's began with a moment, and unless one is given lost it, or was lower without it. A hybrid's own relaxation, which wasn't run, might trap a carrier that this leaves free.", "site": "Ti site, beside 6 O", "point_group": "m-3m", "keeps_the_site's_symmetry": true, "dopant's_move_ang": 0.0, "bonds_ang": ["O 1.918", "O 1.918", "O 1.918", "O 1.918", "O 1.918", "O 1.918"], "the_replaced_atom's_bonds_ang": ["O 1.953", "O 1.953", "O 1.953", "O 1.953", "O 1.953", "O 1.953"], "atoms_near_the_dopant_ang": ["Ge 0.000 0.000 0.000", "O -1.918 0.000 0.000", "O 0.000 -1.918 0.000", "O 0.000 0.000 -1.918", "O 0.000 0.000 1.918", "O 0.000 1.918 0.000", "O 1.918 0.000 0.000", "Sr -1.945 -1.945 -1.945", "Sr -1.945 -1.945 1.945", "Sr -1.945 1.945 -1.945", "Sr -1.945 1.945 1.945", "Sr 1.945 -1.945 -1.945", "Sr 1.945 -1.945 1.945", "Sr 1.945 1.945 -1.945", "Sr 1.945 1.945 1.945"]}, "lattice_strain": {"method": "r²SCAN in VASP 6.6.1 (our patched build): the doped cell's stress, less the undoped cell's and corrected for the plane waves' cutoff and the forces left on its atoms, over the host's stiffness. This is the strain that would free the cell, to first order, averaged over the dopant's orientations. It includes the free carriers' own effect. The bands below are at the undoped lattice, and the gap's further change is the undoped host's under this strain, in r²SCAN.", "known_error": "Against measured lattices, for 17 dopants in Si, Ge, diamond, GaAs, GaSb and two oxides, the median error in the strain over the dopants' density was 0.25 Å³, or 9%, with every sign right, which passed our check. In those oxides, Nb's in SrTiO₃ was 1% too large, and Sn's in In₂O₃ 37% too small. It has no layered host.", "mean_linear_strain_percent": -0.332, "linear_strain_over_the_dopants'_density_ang3": -1.58, "gap's_further_change_eV": 0.022}, "bands": {"method": "Each method is a self-consistent run in VASP 6.6.1 (our patched build) on the structure above, with a Gaussian smearing of 0.08 eV and no spin–orbit coupling. Our own script unfolds its orbitals by projecting them on the host's Bloch states. A doped cell's band edge is where most of the weight of the host's edge state has gone, so the dopant's own states may lie in the gap beyond it. Where the dopant splits degenerate states, an edge or valley is the mean of those that fold onto one k-point of the cell. Changes are from the same cell with no dopant, and an edge's own shift is against the mean potential at the cores of the host's atoms beyond the dopant's neighbours. A share on an atom is that of the weight within all the atoms' spheres. Carriers count as free where over half of their orbital (or 35%, if that gives a whole number of them) lies on the host's few states nearest the edge, or nearly all on its nearest dozen, and the edge itself holds some. Two filled orbitals that share one such state evenly count as one. The plane waves reach 430 eV, with the PAW files Ge_d_GW, O_GW, Sr_sv and Ti_sv. The array folds host states near the conduction edge onto each other, and the dopant's self-consistent potential mixes them. The scattering potential is the root-mean-square matrix element between those that first become nearly level, about 0.09 eV from the edge and 0.80 Å⁻¹ apart, times the cell's volume. Where a second band is nearly level at the same wavevector, the mean includes the element with it too, which may be zero by symmetry. In the Born approximation the rate of scattering between them goes as its square. It isn't a mobility, and says nothing of scattering between other states. It's left out where the dopant mixes them strongly with further levels.", "known_error": "For 11 isovalent dopants in tetrahedral hosts and In₂O₃, HSE06's change of gap, with the lattice free, always had the measured sign, and a median error of 0.02 eV, or 18% (15 to 34% in the meta-GGAs). It missed our check on the differences between one host's dopants. In our tests on F in ZnO and Al in Si, a cutoff of 620 eV with finer grids moved the meta-GGAs' change of gap, Fermi level and mass by at most 1%. For Al in 54 atoms of Si, a finer k-mesh moved HSE06's by 3%, 1% and under 1%. The array's shape matters. For 147 dopants in two shapes of cell, scaled to one concentration, r²SCAN's change of gap differed by a median of 0.012 eV (28% of it), and for one in ten by over 0.04 eV, or more than its own size.", "HSE06, a screened hybrid": {"k_mesh": "3×3×3, through Γ", "spin": "It was run without spin.", "outcome": "It gives no free carriers.", "undoped_gap_eV": 3.307, "gap_change_eV": 0.045, "conduction_edge": {"shift_eV": 0.066, "weight_kept_percent": 68, "on_the_dopant_percent": 0.0, "split_between": [{"shift_eV": -29.518, "weight_percent": 8}, {"shift_eV": 0.066, "weight_percent": 68}, {"shift_eV": 0.507, "weight_percent": 22}]}, "valence_edge": {"shift_eV": 0.02, "weight_kept_percent": 100, "on_the_dopant_percent": 0.0}, "gap_between_the_cell's_filled_and_empty_bands_at_the_k_points_run_eV": 3.352, "conduction_band_at_the_level_that_one_electron_for_each_dopant_would_reach": {"slope_over_the_undoped_band's": 0.96, "at_each_pair_of_k_points": [0.89, 1.01], "with_only_the_seven_nearest_put_down_to_the_array": 0.88, "with_the_array's_own_slowing": 0.86, "weight_kept_percent": 88, "on_the_dopant_percent": 0.2, "on_the_replaced_atom_when_undoped_percent": 12.0}, "scattering_potential_for_electrons_eV_ang3": 96.0}, "r²SCAN, a meta-GGA": {"k_mesh": "6×6×6, shifted off Γ", "spin": "It was run without spin.", "outcome": "It gives no free carriers.", "undoped_gap_eV": 2.279, "gap_change_eV": 0.032, "conduction_edge": {"shift_eV": 0.059, "weight_kept_percent": 67, "on_the_dopant_percent": 0.0, "split_between": [{"shift_eV": -26.558, "weight_percent": 8}, {"shift_eV": 0.059, "weight_percent": 67}, {"shift_eV": 0.447, "weight_percent": 22}]}, "valence_edge": {"shift_eV": 0.026, "weight_kept_percent": 100, "on_the_dopant_percent": 0.0}, "gap_between_the_cell's_filled_and_empty_bands_at_the_k_points_run_eV": 2.311, "conduction_band_at_the_level_that_one_electron_for_each_dopant_would_reach": {"slope_over_the_undoped_band's": 0.96, "at_each_pair_of_k_points": [0.89, 1.01], "with_only_the_seven_nearest_put_down_to_the_array": 0.88, "with_the_array's_own_slowing": 0.86, "weight_kept_percent": 87, "on_the_dopant_percent": 0.2, "on_the_replaced_atom_when_undoped_percent": 12.0}, "scattering_potential_for_electrons_eV_ang3": 85.0}, "TASK, a meta-GGA made for band gaps": {"k_mesh": "6×6×6, shifted off Γ", "spin": "It was run without spin.", "outcome": "It gives no free carriers.", "undoped_gap_eV": 2.708, "gap_change_eV": 0.013, "conduction_edge": {"shift_eV": 0.04, "weight_kept_percent": 64, "on_the_dopant_percent": 0.0, "split_between": [{"shift_eV": -27.58, "weight_percent": 8}, {"shift_eV": 0.04, "weight_percent": 64}, {"shift_eV": 0.426, "weight_percent": 25}]}, "valence_edge": {"shift_eV": 0.027, "weight_kept_percent": 100, "on_the_dopant_percent": 0.0}, "gap_between_the_cell's_filled_and_empty_bands_at_the_k_points_run_eV": 2.715, "conduction_band_at_the_level_that_one_electron_for_each_dopant_would_reach": {"slope_over_the_undoped_band's": 0.95, "at_each_pair_of_k_points": [0.87, 1.0], "with_only_the_seven_nearest_put_down_to_the_array": 0.86, "with_the_array's_own_slowing": 0.85, "weight_kept_percent": 88, "on_the_dopant_percent": 0.2, "on_the_replaced_atom_when_undoped_percent": 12.0}, "scattering_potential_for_electrons_eV_ang3": 86.0}, "LAK, a meta-GGA made for gaps and bonding": {"k_mesh": "6×6×6, shifted off Γ", "spin": "It was run without spin.", "outcome": "It gives no free carriers.", "undoped_gap_eV": 2.488, "gap_change_eV": 0.029, "conduction_edge": {"shift_eV": 0.058, "weight_kept_percent": 68, "on_the_dopant_percent": 0.0, "split_between": [{"shift_eV": -26.846, "weight_percent": 8}, {"shift_eV": 0.058, "weight_percent": 68}, {"shift_eV": 0.431, "weight_percent": 22}]}, "valence_edge": {"shift_eV": 0.029, "weight_kept_percent": 100, "on_the_dopant_percent": 0.0}, "gap_between_the_cell's_filled_and_empty_bands_at_the_k_points_run_eV": 2.517, "conduction_band_at_the_level_that_one_electron_for_each_dopant_would_reach": {"slope_over_the_undoped_band's": 0.96, "at_each_pair_of_k_points": [0.89, 1.01], "with_only_the_seven_nearest_put_down_to_the_array": 0.88, "with_the_array's_own_slowing": 0.86, "weight_kept_percent": 87, "on_the_dopant_percent": 0.1, "on_the_replaced_atom_when_undoped_percent": 12.0}, "scattering_potential_for_electrons_eV_ang3": 81.0}, "agreement": "The methods agree on the number of free carriers. At the undoped lattice the gap widens in HSE06, r²SCAN, TASK and LAK."}, "run_times": ["PBEsol relaxation of a doped cell in VASP, 6 runs (80 atoms): 581 to 1,442 s each on 8 vCPUs (AMD EPYC).", "r²SCAN relaxation of a doped cell in VASP (80 atoms): 843 s on 16 vCPUs (Intel Xeon).", "r²SCAN relaxation of a doped cell in VASP (80 atoms): 4,458 s on 32 vCPUs (AMD EPYC).", "r²SCAN relaxation of a doped cell in VASP (40 atoms): 470 s on 8 vCPUs (Intel Xeon).", "r²SCAN stress of the doped cell in VASP (40 atoms): 362 s on 8 vCPUs (AMD EPYC).", "r²SCAN stress of the undoped cell in VASP (40 atoms): 393 s on 16 vCPUs (AMD EPYC).", "r²SCAN bands of the doped cell in VASP (40 atoms): 344 s on 16 vCPUs (Intel Xeon).", "r²SCAN bands of the undoped cell in VASP (40 atoms): 291 s on 16 vCPUs (AMD EPYC).", "TASK bands of the doped cell in VASP (40 atoms): 322 s on 16 vCPUs (Intel Xeon).", "TASK bands of the undoped cell in VASP (40 atoms): 344 s on 16 vCPUs (AMD EPYC).", "LAK bands of the doped cell in VASP (40 atoms): 329 s on 16 vCPUs (Intel Xeon).", "LAK bands of the undoped cell in VASP (40 atoms): 421 s on 16 vCPUs (AMD EPYC).", "HSE06 bands of the doped cell in VASP (40 atoms): 4,666 s on 32 vCPUs (Intel Xeon).", "HSE06 bands of the undoped cell in VASP (40 atoms): 2,588 s on 32 vCPUs (AMD EPYC)."]}